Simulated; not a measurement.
{"title": "On amorphous HfF₄, HBr hands one Br to one Hf atom, and leaves with one of the surface's halogen atoms", "sort": "barrier of a ligand exchange", "process": "A model of a step in thermal atomic layer etching. Materials and reagents are varied systematically, so this pair needn't be a known or workable etch.", "equation": "F* + HBr → Br* + HF", "notation": "A star marks what is bound to the surface. Each gas is the one written molecule, though some would condense or form dimers, as those of Al and Ga do strongly.", "surface": "amorphous HfF₄. The reacting atom is one of the top Hf atoms, chosen for its low coordination. It starts with 6 F as neighbours, of which 2 F are terminal. Only paths that hand the ligand to that atom were searched.", "series": [{"series": "On fluorides and fluorinated surfaces, HBr hands one Br to a metal atom, and leaves with one of the surface's halogen atoms", "what_changes": "the surface", "here": "amorphous HfF₄"}, {"series": "On surfaces of HfF₄, HBr hands one Br to a metal atom, and leaves with one of the surface's halogen atoms", "what_changes": "the face or the site", "here": "amorphous HfF₄"}, {"series": "On amorphous HfF₄, a reagent hands one Br to one Hf atom, and leaves with one of the surface's halogen atoms", "what_changes": "the reagent", "here": "HBr"}, {"series": "On amorphous HfF₄, HL hands one L to one Hf atom, and leaves with one of the surface's halogen atoms", "what_changes": "the ligand L", "here": "Br"}], "method": {"slab": "The slab is the lowest of 16 melts that were quenched within about 25 ps by the learned potential PET-MAD with D3(BJ). Both its sides were relaxed in r²SCAN+rVV10 before its lowest atoms were held. For this record DFT relaxed all but the 41 held atoms of the slab's 105 (Hf₂₁F₈₄), in a periodic cell of 11.80 by 11.80 Å at 90° (1.39 nm²) that is 25 Å high.", "dft": "Plane-wave PAW DFT, with a cutoff of 570 eV (around which the plane waves fade out), the Γ point alone, Gaussian smearing of 0.02 eV and a dipole correction. Each gas is one molecule in a box, at the same cutoff. Structures were converged on r²SCAN+rVV10's own forces, to 0.03 eV/Å unless a doubt says otherwise, by our optimiser, in which a learned potential only chooses the next point. Each energy is then a single point with a search for lower electronic states, magnetic ones included. The values in HSE06-D3(BJ), rev-vdW-DF2, RPBE and ωB97M-V are such single points on r²SCAN+rVV10's structures, and not those methods' own minima or saddles. RPBE has no dispersion term, so can put a state that dispersion binds, as it does a large adsorbed molecule, far too high.", "search": "Paths were searched with the potential PET-MAD (PET-MAD-S 1.6, learned from r²SCAN without spin), with D3(BJ) added. From 14 choices of reacting atoms it relaxed 221 poses with the bonds half made, tried to climb from 34 of them to saddles, and drove the bonds from 20 other starts, and found 37 paths, repeats included. The choices were of these sorts: H goes to a terminal F of the same Hf atom; H goes to a bridging F of the same Hf atom; H goes to a bridging F that isn't bonded to that Hf atom; H goes to a terminal F that isn't bonded to that Hf atom. 5 of the lowest paths were then tried in the DFT run that gave the path that was first chosen. Each saddle has a negative curvature in DFT, and was followed down on both sides. A lower path, or another reaction altogether, may exist. Any barrier between the gas and the path's start wasn't searched for in DFT. Where a path's products lie above its saddle, it was ranked mostly by their energy in the potential. The potential also searched for deeper bound states, from about 30 starts in which the ligand had already passed. In r²SCAN+rVV10, none had a rise to the products over 0.1 eV above the path's largest.", "zero_point_terms": "They are harmonic, from the vibrations of 9 atoms at and around the reacting bonds, with all the others held.", "warnings": "The optimiser's points go through the program's interface for dynamics, which can warn of a trajectory's energy whenever the search jumps to an unrelated structure. A real change of electronic state at a given structure shows against its single point, and is then listed as a doubt."}, "known_errors": ["This sort missed our check against the temperatures at which chlorosilanes begin to exchange Cl for F on fluoride powders, which tests only an order. Over 14 cases, the path's highest point over the free reagent in r²SCAN+rVV10 put 16 of 22 like pairs (73%) in the measured order, where the mark was 75% and chance gives 50%. No other reagent or sort of surface was tested. Si(CH₃)₄, which doesn't react, lay above SiCl₄ on 5 of the 5 fluorides that have both values, where the mark was 5 of 6. No single step's measured barrier was found.", "A search with twice the effort and another seed led DFT to a highest saddle or a product over 0.1 eV lower in 8 of 28 repeated cases (by up to 1.19 eV), and to another sort of outcome in 3. On bare oxides alone, it found a lower one in 4 of 7. A finer k-mesh changed 14 cases' energies by 0.003 eV on average (0.4% of their mean size), and by at most 0.01.", "Molecules and crystals passed our check of the changes between like cases, against measured or tabulated enthalpies, which include the vibrations that these energies lack. r²SCAN+rVV10's mean errors, with their shares of the enthalpies' mean size, were 0.17 eV (5%) for 19 sublimations of halides, 0.10 eV (9%) for 13 gaseous dimers and adducts, 0.31 eV (33%) for 9 gas reactions that each exchange two to four F for Cl (half of it from InF₃ alone) and 0.33 eV (35%) for 4 reactions that form gaseous acetylacetonates. In the first two groups its values mostly lie above the enthalpies. On r²SCAN+rVV10's structures the four shares were 4, 8, 50 and 52% in HSE06-D3(BJ); 11, 10, 39 and 46% in rev-vdW-DF2; 43, 42, 41 and 53% in RPBE; 4, 5, 35 and 24% in ωB97M-V.", "Energies are electronic ones, extrapolated to no smearing, with no zero-point, thermal or entropy terms and no spin–orbit coupling. They hold for this slab and coverage, and the slab's size wasn't varied for this case."], "doubts": ["An amorphous surface has many unlike sites, and this is one site of one small model."], "reacting_bonds": {"site_and_mechanism": "H goes to a terminal F of the same Hf atom", "bonds_to_form": ["Br107–Hf101", "H106–F58"], "bonds_to_break": ["H106–Br107"], "bonds_free_to_break_or_stay": ["F58–Hf101"]}, "outcome": "One saddle was found on the path. The step's largest rise is from the path's start to the products apart. ", "values": [{"quantity": "barrier", "definition": "The energy of the saddle less that of the path's start.", "eV": {"r²SCAN+rVV10": 0.24, "HSE06-D3(BJ)": 0.25, "rev-vdW-DF2": 0.22, "RPBE": 0.18, "ωB97M-V": 0.36}, "agreement": "The slab's 4 methods with dispersion span 0.14 eV, or 58% of r²SCAN+rVV10's value.", "zero_point_term_to_add_eV": {"r²SCAN+rVV10": -0.05}}, {"quantity": "saddle's energy from the gas", "definition": "The energy of the saddle less that of the reactants apart. It's negative where the saddle lies below the gas's level.", "eV": {"r²SCAN+rVV10": -0.29, "HSE06-D3(BJ)": -0.21, "rev-vdW-DF2": -0.14, "RPBE": 0.4, "ωB97M-V": -0.13}, "agreement": "The slab's 4 methods with dispersion agree on the sign, and span 0.16 eV, or 55% of r²SCAN+rVV10's value. RPBE, without dispersion, has the opposite sign to r²SCAN+rVV10.", "zero_point_term_to_add_eV": {"r²SCAN+rVV10": 0.01}}, {"quantity": "reverse barrier", "definition": "The energy of the saddle less that of the path's end.", "eV": {"r²SCAN+rVV10": 0.14, "HSE06-D3(BJ)": 0.18, "rev-vdW-DF2": 0.09, "RPBE": 0.1, "ωB97M-V": 0.23}, "agreement": "The slab's 4 methods with dispersion span 0.14 eV, or 100% of r²SCAN+rVV10's value.", "zero_point_term_to_add_eV": {"r²SCAN+rVV10": -0.1}}, {"quantity": "largest rise", "definition": "Each method's own largest rise from one state to a later one, between the reactants and the products, among the states that it calculated. In r²SCAN+rVV10 it's from the path's start to the products apart.", "eV": {"r²SCAN+rVV10": 0.7, "HSE06-D3(BJ)": 0.51, "rev-vdW-DF2": 0.58, "RPBE": 0.4, "ωB97M-V": 0.65}, "agreement": "The slab's 4 methods with dispersion span 0.19 eV, or 27% of r²SCAN+rVV10's value.", "zero_point_term_to_add_eV": {"r²SCAN+rVV10": 0.0}}, {"quantity": "adsorption energy", "definition": "The energy of the path's start less that of the reactants apart. It's negative where the gas binds, before it reacts. Only places near the reacting sites were searched.", "eV": {"r²SCAN+rVV10": -0.53, "HSE06-D3(BJ)": -0.45, "rev-vdW-DF2": -0.36, "RPBE": 0.22, "ωB97M-V": -0.48}, "agreement": "The slab's 4 methods with dispersion agree on the sign, and span 0.17 eV, or 32% of r²SCAN+rVV10's value. RPBE, without dispersion, has the opposite sign to r²SCAN+rVV10.", "zero_point_term_to_add_eV": {"r²SCAN+rVV10": 0.06}}, {"quantity": "reaction energy", "definition": "The energy of the products apart less that of the reactants apart. It's negative where the step releases energy. The surface after was relaxed from this path's end, and may not be in its lowest form.", "eV": {"r²SCAN+rVV10": 0.17, "HSE06-D3(BJ)": 0.06, "rev-vdW-DF2": 0.22, "RPBE": 0.38, "ωB97M-V": 0.17}, "agreement": "The slab's 4 methods with dispersion agree on the sign, and span 0.16 eV, or 94% of r²SCAN+rVV10's value. RPBE, without dispersion, has the same sign as r²SCAN+rVV10.", "zero_point_term_to_add_eV": {"r²SCAN+rVV10": 0.06}}, {"quantity": "reaction energy before anything leaves", "definition": "The energy of the path's end less that of the reactants apart.", "eV": {"r²SCAN+rVV10": -0.43, "HSE06-D3(BJ)": -0.39, "rev-vdW-DF2": -0.23, "RPBE": 0.3, "ωB97M-V": -0.36}, "agreement": "The slab's 4 methods with dispersion agree on the sign, and span 0.20 eV, or 47% of r²SCAN+rVV10's value. RPBE, without dispersion, has the opposite sign to r²SCAN+rVV10.", "zero_point_term_to_add_eV": {"r²SCAN+rVV10": 0.11}}, {"quantity": "desorption energy of what leaves", "definition": "The energy of the products apart less that of the path's end. It includes the surface's relaxation afterwards, and no barrier to it was searched for.", "eV": {"r²SCAN+rVV10": 0.6, "HSE06-D3(BJ)": 0.45, "rev-vdW-DF2": 0.45, "RPBE": 0.07, "ωB97M-V": 0.52}, "agreement": "The slab's 4 methods with dispersion agree on the sign, and span 0.15 eV, or 25% of r²SCAN+rVV10's value. RPBE, without dispersion, has the same sign as r²SCAN+rVV10.", "zero_point_term_to_add_eV": {"r²SCAN+rVV10": -0.06}}], "rate_constants": {"about": "log₁₀ of rates in s⁻¹ over one saddle at one site, by harmonic transition-state theory. Each takes its method's energies, and r²SCAN+rVV10's quantum vibrations of the atoms that the zero-point terms cover, with those under 50 cm⁻¹ raised to that. The spread is that of the methods with dispersion. It isn't the whole error, since tunnelling, other paths, anharmonic motion and the other atoms' entropy are left out. None is given where a barrier is too low for the theory, or from a molecule that the method binds by under 3kT. They haven't been checked against measurements, and aren't rates of growth or etching.", "tables": [{"of": "From the gas over the saddle. It's for a free site and an ideal gas at 1 Torr, and holds while adsorbed molecules mostly desorb again. None is given where they would mostly fill the site. The products lie above this saddle, so the whole step can be far slower.", "rates": [{"celsius": 150, "log10_per_second": {"r²SCAN+rVV10": null, "HSE06-D3(BJ)": 4.4, "rev-vdW-DF2": 3.6, "RPBE": -2.8, "ωB97M-V": 3.4}}, {"celsius": 250, "log10_per_second": {"r²SCAN+rVV10": 4.7, "HSE06-D3(BJ)": 3.9, "rev-vdW-DF2": 3.3, "RPBE": -1.9, "ωB97M-V": 3.2}, "spread_in_decades": 1.5}, {"celsius": 350, "log10_per_second": {"r²SCAN+rVV10": 4.3, "HSE06-D3(BJ)": 3.6, "rev-vdW-DF2": 3.1, "RPBE": -1.3, "ωB97M-V": 3.0}, "spread_in_decades": 1.3}]}, {"of": "From the path's start over the saddle. The molecule can desorb instead, so this doesn't rank gases by how readily they react. The products lie above this saddle, so the whole step can be far slower.", "rates": [{"celsius": 150, "log10_per_second": {"r²SCAN+rVV10": 10.2, "HSE06-D3(BJ)": 10.0, "rev-vdW-DF2": 10.4, "RPBE": null, "ωB97M-V": 8.8}, "spread_in_decades": 1.6}, {"celsius": 250, "log10_per_second": {"r²SCAN+rVV10": 10.6, "HSE06-D3(BJ)": 10.5, "rev-vdW-DF2": 10.8, "RPBE": null, "ωB97M-V": 9.5}, "spread_in_decades": 1.3}, {"celsius": 350, "log10_per_second": {"r²SCAN+rVV10": 10.9, "HSE06-D3(BJ)": 10.8, "rev-vdW-DF2": 11.1, "RPBE": null, "ωB97M-V": 9.9}, "spread_in_decades": 1.2}]}, {"of": "Backwards from the path's end over the saddle. The molecule can desorb instead, so this doesn't rank gases by how readily they react.", "rates": [{"celsius": 150, "log10_per_second": {"r²SCAN+rVV10": 12.0, "HSE06-D3(BJ)": 11.5, "rev-vdW-DF2": null, "RPBE": null, "ωB97M-V": 11.0}}, {"celsius": 250, "log10_per_second": {"r²SCAN+rVV10": null, "HSE06-D3(BJ)": 11.7, "rev-vdW-DF2": null, "RPBE": null, "ωB97M-V": 11.3}}, {"celsius": 350, "log10_per_second": {"r²SCAN+rVV10": null, "HSE06-D3(BJ)": 11.9, "rev-vdW-DF2": null, "RPBE": null, "ωB97M-V": 11.5}}]}]}, "states": {"about": "All of these are r²SCAN+rVV10's, unless a key names another method. An atom's number is its place in the cell, and a bonded neighbour is any atom within about 1.3 times the sum of the covalent radii, which at a saddle can be a mere contact. Energies count from the surface before the step, with any arriving gas far away. An imaginary wavenumber is from DFT's curvature along a direction that the optimiser's model gave, so its size is a lower limit. Stiff vibrations are the harmonic ones above 1300 cm⁻¹, of the atoms around the reacting bonds alone. A slab's gap and edges are those of the whole thin slab at its k-points, surface states and underside included, so they aren't the material's own. Where a molecule has no bound empty level, its LUMO is a state of its box. The dipole is the whole cell's, and is positive where its positive end is on top.", "in_order": [{"state": "the surface before the step", "is": "a minimum", "lengths_Å": {"F58–Hf101": 1.88}, "bonded_neighbours_Å": {"F58": "Hf101 1.88", "Hf101": "F58 1.88, F29 1.88, F81 2.06, F43 2.08, F40 2.08, F64 2.14"}, "bader_charges_e": {"F58": -0.68, "Hf101": 2.89}, "gap_eV": {"r²SCAN+rVV10": 6.51, "HSE06-D3(BJ)": 8.09}, "band_edges_from_the_vacuum_eV": {"r²SCAN+rVV10": {"highest_filled": -10.42, "lowest_empty": -3.9}, "HSE06-D3(BJ)": {"highest_filled": -11.54, "lowest_empty": -3.45}}, "dipole_e_Å": 0.31}, {"state": "the arriving gas", "is": "a molecule of HBr", "lengths_Å": {"H106–Br107": 1.42}, "stiff_vibrations_per_cm": [2637], "bonded_neighbours_Å": {"H106": "Br107 1.42", "Br107": "H106 1.42"}, "bader_charges_e": {"H106": 0.13, "Br107": -0.13}, "homo_lumo_gap_eV": {"r²SCAN+rVV10": 6.8, "HSE06-D3(BJ)": 7.32}}, {"state": "the path's start", "is": "a minimum", "energy_eV": -0.53, "lengths_Å": {"Br107–Hf101": 2.89, "H106–F58": 2.81, "H106–Br107": 1.44, "F58–Hf101": 1.91}, "stiff_vibrations_per_cm": [2469], "bonded_neighbours_Å": {"F58": "Hf101 1.91", "Hf101": "F29 1.89, F58 1.91, F43 2.07, F81 2.10, F64 2.12, F40 2.21, Br107 2.89", "H106": "Br107 1.44", "Br107": "H106 1.44, Hf101 2.89"}, "bader_charges_e": {"F58": -0.7, "Hf101": 2.85, "H106": 0.24, "Br107": -0.12, "sum over the atoms from the gas": 0.11}, "gap_eV": {"r²SCAN+rVV10": 5.42, "HSE06-D3(BJ)": 6.54}, "dipole_e_Å": 0.6}, {"state": "the saddle", "is": "a saddle", "energy_eV": -0.29, "lengths_Å": {"Br107–Hf101": 2.76, "H106–F58": 1.33, "H106–Br107": 1.57, "F58–Hf101": 2.05}, "angles_deg": {"H106–Br107–Hf101": 61, "F58–Hf101–Br107": 68, "Br107–H106–F58": 142, "Hf101–F58–H106": 89}, "imaginary_wavenumber_per_cm": 333, "stiff_vibrations_per_cm": [1449], "bonded_neighbours_Å": {"F58": "Hf101 2.05", "Hf101": "F29 1.88, F58 2.05, F43 2.05, F81 2.10, F64 2.11, F40 2.14, Br107 2.76", "H106": "Br107 1.57", "Br107": "H106 1.57, Hf101 2.76"}, "bader_charges_e": {"F58": -0.7, "Hf101": 2.85, "H106": 0.44, "Br107": -0.37}, "gap_eV": {"r²SCAN+rVV10": 5.13, "HSE06-D3(BJ)": 6.23}, "dipole_e_Å": 0.5}, {"state": "the path's end", "is": "a minimum", "energy_eV": -0.43, "lengths_Å": {"Br107–Hf101": 2.59, "H106–F58": 0.98, "H106–Br107": 2.08, "F58–Hf101": 2.27}, "stiff_vibrations_per_cm": [2990], "bonded_neighbours_Å": {"F58": "H106 0.98, Hf101 2.27", "Hf101": "F29 1.88, F43 2.06, F64 2.11, F40 2.11, F81 2.12, F58 2.27, Br107 2.59", "H106": "F58 0.98", "Br107": "Hf101 2.59"}, "bader_charges_e": {"F58": -0.75, "Hf101": 2.82, "H106": 0.71, "Br107": -0.56}, "gap_eV": {"r²SCAN+rVV10": 4.65, "HSE06-D3(BJ)": 5.68}, "dipole_e_Å": 0.4}, {"state": "the surface after the step", "is": "a minimum", "lengths_Å": {"Br107–Hf101": 2.46}, "bonded_neighbours_Å": {"Hf101": "F29 1.88, F81 2.06, F43 2.07, F40 2.08, F64 2.13, Br107 2.46", "Br107": "Hf101 2.46"}, "bader_charges_e": {"Hf101": 2.77, "Br107": -0.56}, "gap_eV": {"r²SCAN+rVV10": 4.6, "HSE06-D3(BJ)": 5.62}, "band_edges_from_the_vacuum_eV": {"r²SCAN+rVV10": {"highest_filled": -8.46, "lowest_empty": -3.86}, "HSE06-D3(BJ)": {"highest_filled": -9.03, "lowest_empty": -3.4}}, "dipole_e_Å": 0.35}, {"state": "the leaving gas", "is": "a molecule of HF", "lengths_Å": {"H106–F58": 0.92}, "stiff_vibrations_per_cm": [4093], "bonded_neighbours_Å": {"F58": "H106 0.92", "H106": "F58 0.92"}, "bader_charges_e": {"F58": -0.72, "H106": 0.72}, "homo_lumo_gap_eV": {"r²SCAN+rVV10": 9.74, "HSE06-D3(BJ)": 10.74}}]}, "structures": {"about": "Positions in Å of the reacting groups and the atoms that hold them, with the vacuum along +z. The minima and saddles are r²SCAN+rVV10's. The slab is periodic in its plane, so two bonded atoms may be printed a cell apart.", "the path's start": "F29 10.94 6.08 16.66; F40 10.14 8.51 15.62; F43 10.95 7.14 13.75; F58 8.42 4.98 15.31; F64 8.49 7.25 13.78; F81 10.70 4.79 14.22; Hf101 9.74 6.36 15.24; H106 6.74 6.66 16.81; Br107 7.96 7.18 17.36", "the saddle": "F29 11.29 6.13 16.46; F40 10.18 8.55 15.65; F43 10.94 7.23 13.75; F58 8.56 4.91 15.65; F64 8.48 7.06 13.82; F81 10.57 4.86 14.16; Hf101 9.85 6.46 15.31; H106 7.97 5.63 16.60; Br107 8.03 7.03 17.31", "the path's end": "F29 11.39 6.09 16.36; F40 10.24 8.56 15.67; F43 10.92 7.29 13.75; F58 8.53 4.70 15.57; F64 8.47 6.97 13.83; F81 10.51 4.89 14.15; Hf101 9.87 6.51 15.34; H106 8.00 5.09 16.30; Br107 8.19 6.93 17.26"}, "run_times": ["search for a molecule's low forms with the learned potential OrbMol-v2, 2 runs (2 atoms): 9 to 16 s each on 8 vCPUs (AMD EPYC).", "search for the step's paths with the learned potential PET-MAD and D3(BJ) (107 atoms): 4,966 s on 16 vCPUs (AMD EPYC).", "r²SCAN+rVV10 relaxation, with the learned potential PET-MAD choosing the steps, 14 runs (105 to 107 atoms): 46 to 219 s each on 16 vCPUs (AMD EPYC, AMD EPYC 9755, Intel Xeon, Intel Xeon 6975P-C).", "r²SCAN+rVV10 single point, with a search for lower electronic states, 20 runs (105 to 107 atoms): 84 to 511 s each on 16 vCPUs (AMD EPYC, AMD EPYC 9755, Intel Xeon, Intel Xeon Platinum 8488C).", "r²SCAN+rVV10 relaxation of a molecule in the DFT code, with the learned potential PET-MAD choosing the steps, 3 runs (2 atoms): 12 to 27 s each on 8 vCPUs (AMD EPYC, AMD EPYC 9755).", "r²SCAN+rVV10 single point of a molecule in the DFT code, with a search for lower electronic states, 5 runs (2 atoms): 13 to 36 s each on 8 vCPUs (AMD EPYC, AMD EPYC 9755).", "r²SCAN+rVV10 search for saddles and their ends in the DFT code, with the learned potential PET-MAD choosing the steps, 2 runs (107 atoms): 346 to 1,563 s each on 16 vCPUs (Intel Xeon 6975P-C).", "rev-vdW-DF2 single point of a molecule in the DFT code, with a search for lower electronic states, 4 runs (2 atoms): 14 to 19 s each on 8 vCPUs (AMD EPYC).", "RPBE single point of a molecule in the DFT code, with a search for lower electronic states, 4 runs (2 atoms): 8 to 9 s each on 8 vCPUs (AMD EPYC).", "HSE06-D3(BJ) single point of a molecule in the DFT code, with a search for lower electronic states, 4 runs (2 atoms): 13 to 21 s each on 8 vCPUs (AMD EPYC).", "ωB97M-V single point of a molecule in the DFT code, with a search for lower electronic states, 4 runs (2 atoms): 32 to 66 s each on 8 vCPUs (AMD EPYC).", "rev-vdW-DF2 single point, with a search for lower electronic states, 3 runs (105 atoms): 50 to 88 s each on 16 vCPUs (AMD EPYC, Intel Xeon).", "RPBE single point, with a search for lower electronic states, 3 runs (105 atoms): 32 to 134 s each on 16 vCPUs (AMD EPYC, Intel Xeon).", "HSE06-D3(BJ) single point, with a search for lower electronic states (105 atoms): 21 s on one H100.", "ωB97M-V single point, with a search for lower electronic states (105 atoms): 45 s on one H100.", "rev-vdW-DF2 single points on 4 structures in the DFT code, with a search for lower electronic states (107 atoms): 207 s on 16 vCPUs (AMD EPYC).", "RPBE single points on 4 structures in the DFT code, with a search for lower electronic states (107 atoms): 127 s on 16 vCPUs (AMD EPYC).", "HSE06-D3(BJ) single points on 4 structures in the DFT code, with a search for lower electronic states (107 atoms): 94 s on one H100.", "ωB97M-V single points on 4 structures in the DFT code, with a search for lower electronic states (107 atoms): 179 s on one H100.", "r²SCAN+rVV10 force constants by finite differences in the DFT code, 8 runs (105 to 107 atoms): 494 to 1,030 s each on 16 vCPUs (AMD EPYC, AMD EPYC 9755, Intel Xeon).", "r²SCAN+rVV10 force constants by finite differences in the DFT code, 2 runs (2 atoms): 31 to 41 s each on 8 vCPUs (AMD EPYC).", "search for bound states with the learned potential PET-MAD and D3(BJ), 2 runs (107 atoms): 262 to 350 s each on 16 vCPUs (AMD EPYC, AMD EPYC 9755).", "rev-vdW-DF2 single points on 3 structures in the DFT code, with a search for lower electronic states (107 atoms): 305 s on 16 vCPUs (AMD EPYC 9755).", "RPBE single points on 3 structures in the DFT code, with a search for lower electronic states (107 atoms): 204 s on 16 vCPUs (AMD EPYC 9755).", "HSE06-D3(BJ) single points on 3 structures in the DFT code, with a search for lower electronic states (107 atoms): 54 s on one H100.", "ωB97M-V single points on 3 structures in the DFT code, with a search for lower electronic states (107 atoms): 133 s on one H100.", "HSE06-D3(BJ) single point, with a search for lower electronic states (105 atoms): 20 s on one H200.", "ωB97M-V single point, with a search for lower electronic states (105 atoms): 47 s on one H200.", "search for low forms with the learned potential PET-MAD and D3(BJ) (105 atoms): 1,839 s on 16 vCPUs (AMD EPYC).", "HSE06-D3(BJ) single point, with a search for lower electronic states (105 atoms): 928 s on 16 vCPUs (Intel Xeon).", "ωB97M-V single point, with a search for lower electronic states (105 atoms): 2,321 s on 16 vCPUs (AMD EPYC).", "r²SCAN+rVV10 relaxation of a molecule in the DFT code, with the learned potential OrbMol-v2 choosing the steps, 2 runs (2 atoms): 12 to 13 s each on 16 vCPUs (AMD EPYC)."]}